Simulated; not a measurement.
{"film": "RuAl", "face": "RuAl(110)", "precursor": "Ru(tmm)(CO)3", "co_reactants": ["Al(CH3CH(CH2)CH3)3"], "abbreviations": {"CH3CH(CH2)CH3": "isobutyl, C4H9", "tmm": "trimethylenemethane, C4H6"}, "about": "A calculated cycle of thermal atomic layer deposition (ALD), in growth on one face of the film itself, so it says nothing of nucleation on another material. Its values are calculated, and use a measurement only where they say so. The precursor and the process may never have been tried, and volatility wasn't calculated. * marks an adsorbed species, (g) a gas and (s) a solid. Formulas show which atoms are joined, and no multiple bonds.", "caveat": "In rev-vdW-DF2's tests of this slab with Cl, CO and an adatom, a finer k-mesh than the energies' moved an energy of adsorption by up to 0.007 eV (0.4%), a wider cell (where the site was the same) by 0.01 eV (0.6%), and more held layers by 0.05 eV (2.7%), where the percentages are of those energies' mean size. The clean slab has no moment in rev-vdW-DF2, but r²SCAN+rVV10 has a magnetic state that is 1 meV an atom lower, which isn't used.", "series": ["Thermal ALD on RuAl(110) with Al(CH3CH(CH2)CH3)3, in which the metal's precursor changes", "Thermal ALD on RuAl(110) from Ru(tmm)(CO)3, in which the co-reactant changes", "Thermal ALD from Ru(tmm)(CO)3 and Al(CH3CH(CH2)CH3)3, in which the film or its face changes"], "conditions": "Ru(tmm)(CO)3 at 10 Pa for 2 s, then Al(CH3CH(CH2)CH3)3 at 100 Pa for 10 s, each followed by 5 s in vacuum.", "method": {"slab": "The slab was cut from the crystal at rev-vdW-DF2's lattice (a = 2.993 Å), and is 6.3 Å thick, with its lowest 50% of atoms held and Al and Ru outermost. In rev-vdW-DF2 its surface energy is 42% above that of the lowest face that was tried, (100), at chemical potentials midway between those of the film's equilibria with its two neighbouring solids.", "dft": "Plane-wave PAW DFT in our DFT code. Each adsorbed fragment and each step was calculated alone on a slab about 11 to 14 Å wide. Learned potentials proposed poses and paths, and rev-vdW-DF2 gave the structures and the adsorbates' harmonic vibrations. r²SCAN+rVV10, optB88-vdW and RPBE are single points on those. optB88-vdW is close kin to rev-vdW-DF2, so their agreement shows little. RPBE has no dispersion, and can leave a molecule unbound on those structures, which acts as a false barrier to its landing, so its kinetics means little for bulky precursors.", "network": "The steps were listed by rule: the loss of each ligand, the scissions of small fragments, chosen transfers of H and of ligands, and the ways to volatile products. A step outside that list may be faster. A metal complex or silane that any of our cycles doses is taken only in the pose in which it lands, even where a step makes it on the face. Some have a form that is lower by 0.2 to about 2 eV, so such a step can be far too slow. A larger ligand breaks down only by the one or two routes that a rough search with the learned potential PET-MAD found easiest, and takes H in one order. That choice matters: for one Ru precursor, adding other cycles' carbon fragments cut the growth 7 to 600 times, and the precursor's own deposition thousands of times. The co-reactant by itself runs on all this cycle's steps, which depend on the precursor's ligands, so its own deposit, and whether growth counts as self-limited, can differ greatly between cycles on one face.", "rates": "Harmonic transition-state theory, on the adsorbates' own modes less a saddle's lowest, with those under 50 cm⁻¹ raised to that, and ideal gases with their full entropy. There's no tunnelling, and equivalent paths count once. Diffusion and a molecule's landing in its adsorbed state are assumed to have no barrier. An atom joins or leaves a solid, with no barrier, as a bare adatom. On a flat face a lone one usually lies well above the solid, so the last ligand may leave more easily at a real step or island. A metal atom can also do so with one of the face's O, as at a kink, and in a further run with one halogen. Either can give etching, which may or may not be real. Where DFT's layers of a compound film's own elements, or of Al or Zn, gather into islands, atoms also pass straight between those and the solids, which can speed etching as well as growth, though a step's values are a lone adatom's. Other atoms first have to leave theirs.", "simulation": "Our own mean-field rate equations, with 15 sites a nm² and nothing fitted to measurements, ran from the clean face for up to 100 cycles. Residues can go on building up for thousands, so even a growth that isn't marked as still changing may later fall, or stop. By-products never return, one with a metal, Si or B but no C or H leaves no faster than its vapour pressure in that functional allows (where it isn't also a reactant, and the calculated solids and 100 Pa of O2 can make it up; RPBE's is often many powers of ten above the others', and can give false etching), and the face keeps its structure. In a cycle, residues stay on top and block the face, and a solid that their chemical potentials favour is only noted. The precursor was also run by itself, on the steps that all its cycles on this face share, and once more with its metal's carbides, nitrides, oxides and phosphides free to grow and one atomic layer of the film within reach. Any carbon of its own can also become graphite, with no barrier, in a third such run, and in no other. In those three its own O, and its N except on a nitride, are crowded as its other fragments are. No other solid has a surface of its own, so the model can miss the growth of an oxide that ends a real window. The cycles ended sooner only where they repeated exactly, or were very slow to integrate. Any others are marked as still changing if their deposit varied by over 5% plus 0.005 atoms a nm² in the last 30, unless they swing. A swing's mean can depend on the time steps. The metal and each calculated compound of the film's two elements can grow, with no barrier to nucleation or to mixing, though a bare metal atom reaches a compound only through its pure solid, and one atomic layer of the earlier film can react in each cycle, or in the whole of a reactant's run by itself. Many windows rest on that depth. Bare foreign adatoms that are under 1e-20 a site name no solid, unless the face also holds islands of them, or bare carbon chains.", "crowding": "A fragment's binding weakens as in DFT's layers of it, or of one with the same two or more atoms other than H, and steeply beyond the densest, which a small cell can make too sharp for a large ligand. Any other, and NH3, is raised by the layer's spreading pressure times its van der Waals footprint, and if it's volatile by at most its binding. Any attraction in DFT's layers is left out, unless single atoms gather into islands. A gas with a calculated vapour pressure counts as volatile above 1e-4 Pa, a sharp switch that can itself start or stop the growth. Only this cycle's own layers lend their curves, so another cycle on this face may crowd the same fragment differently. A molecule that may lie on top of the layer takes almost no room, so one that evaporates slowly can pile up past a layer. A metal complex's saddle is raised as its reactants are, and any other by the mean of its two sides. There are no hydrogen bonds between unlike species, so NH3 and H2O are hindered too much. In 5678 of our rev-vdW-DF2 calculations of a fragment or a saddle in a layer of another, made after this rule was chosen, the mean rise was 0.52 eV, and 0.80 eV by this rule, whose mean error was 0.50 eV (77% of the rises' mean size). 40% of those layers were of O, CO, Cl or F, and 75% on pure metals. A full layer can jam, since a step's products need their whole size in it, which can give a false lack of growth. Growth can be very sensitive to those sizes: making one residue 7% smaller cut one cycle's a hundredfold, and giving fragments that differ only in H their own sizes, in place of one, moved some onsets by over 200 K, in several functionals alike. The model also assumes that H crowds only H, that bare metal atoms crowd only each other, that a co-reactant's own O, N, halogen, Si, B, Al or Zn species crowd only each other (but for O beside a halide or oxide precursor), and that all the rest crowd each other. In DFT's layers those groups do crowd each other. The assumption stands in for a real layer's defects and for reactions on top of it, so the groups' amounts can add up to more than a real face holds. One further run has a single group. Where a layer was calculated in two cells, and its lone fragment binds more strongly in the wider one than in the narrower, that gain is left out, as is any smaller repulsion."}, "checks_against_measurements": ["This model missed our pass mark against published processes (70% of each outcome right, and temperatures within 50 K, better than guessing their median and 75% in order). So did an earlier version, whose cases guided its changes. It ran at its own doses, on flat faces, and is fitted to no case, but wasn't built blind to any. Growth counted, self-limited or not, at any temperature that the paper tried, unless one foreign solid stayed favoured. The figures are rev-vdW-DF2's. Its new cases are too few for a pass. Of 6 processes that grew the metal, it grew it in 3, but all of those are just old cases with one more dose. In 6 that grew an oxide or a nitride, it grew no metal, but nothing else either. For 7 precursors, its temperatures of decomposition were a mean 219 K from the published ones (42% of the absolute temperature; +162 K with its sign), or 120 K (23%; +40 K) if their carbon can become graphite, against 85 K for guessing their median. Many of the published ones are only upper bounds, and one is disputed. On the old cases, which are no test of the changes, it grew the metal in 19 of the 24 that did (RPBE in 4, and rev-vdW-DF2 in 2 if every adsorbate crowds every other), and wrongly in 3 of the 11 that didn't. It was off by 78 K (16%; +58 K) in 18 lowest reported temperatures of growth, against 47 K for guessing, and by 267 K (50%; +255 K) in 8 of decomposition, or 126 K (24%; +37 K) with graphite, against 86 K. Temperatures outside 50 to 650 °C count as those ends, and without graphite 9 of the 15 precursors didn't decompose below 650 °C. Most of the processes that grew the metal burn the ligands of Ru, Rh or Ir, and none confirms the model's growth from a chloride, or of a silicide or an aluminide.", "The model also missed our pass mark on published processes for Co, Cu, Ni, Pt, W and four nitrides, with no silicide or aluminide among them. They were listed beforehand, but the model was then changed after runs on closely related cycles, and a few weren't calculated. In rev-vdW-DF2 it grew the metal in 13 of 15 that did (7 if every adsorbate crowds every other, and 4 in RPBE), though two of those were only a Cu precursor's own decomposition. The count stayed at 13 until more of nitrogen's steps were added, which made it 14, but that came after these results had been seen, so the gain is no test. It grew the metal in just 2 of 12 more that had been set aside as poorer tests. It grew a conducting nitride in 2 of 10 that did, and only from 450 °C. Of 28 that gave an oxide, another nitride or nothing, it wrongly grew the conductor in 11 (4 with that crowding), and nothing in 14. With O₂ or O₃ as the only co-reactant, all 12 processes of Co, Cu, Ni and W really gave oxides, but it gave the metal in 7. It was off by a mean 122 K (23% of the absolute temperature; +89 K with its sign) in 11 lowest reported temperatures of growth, most of all on the nitrides, against 79 K for guessing their median. In 11 temperatures of decomposition, many only bounds and none on Cu or Ni, it was off by 264 K (51%; +264 K), or 135 K (26%; +84 K) with graphite, against 66 K. Those figures count as 650 °C the 2 that didn't grow below that, and the 7 that didn't decompose (1 with graphite).", "Against the tabulated enthalpies of 26 whole reactions of 12 precursors (halides, carbonyls and RuO₄), for each molecule of precursor, the mean absolute error was 1.57 eV (47% of the mean size) in rev-vdW-DF2, 1.59 (47%) in r²SCAN+rVV10, 1.94 (57%) in optB88-vdW and 1.76 (52%) in RPBE. Every one was too far uphill in every method, so the methods' spread doesn't show this error. VASP repeated three of them in all but RPBE, and was a further 0.05 to 0.36 eV uphill (2% to 13% of the error). In rev-vdW-DF2, 93 differences between them of over 0.3 eV (5.1 on average) were 15% off, and 95% had the right sign. So rev-vdW-DF2 missed our pass mark (0.5 eV and 15%). For 3 that burn two precursors' ligands, the mean absolute error was 5.53 eV (8.9% of the mean size) in rev-vdW-DF2, 4.46 (7.1%) in r²SCAN+rVV10, 5.67 (9.1%) in optB88-vdW and 4.88 (7.8%) in RPBE. So rev-vdW-DF2 missed our pass mark (the same).", "Against 15 barriers of small molecules on Ru, Rh, Ir and NiAl, derived from measurements (three are those of functionals that match molecular beams, one of them RPBE), the mean absolute error was 0.41 eV (46% of the mean size) in rev-vdW-DF2, 0.50 (55%) in r²SCAN+rVV10, 0.35 (39%) in optB88-vdW and 0.16 (18%) in RPBE. On average rev-vdW-DF2 put the 7 from the gas 0.56 eV (77%) too low, the 5 splittings on the surface 0.29 eV (31%) too low and the 3 recombinations 0.28 eV (22%) too high. In rev-vdW-DF2, 29 differences between them of over 0.2 eV (0.87 on average) were 58% off, and 86% had the right sign. So rev-vdW-DF2 missed our pass mark (0.2 eV and 25%, with differences under 50% off and 85% right in sign). RPBE met it. Trends between faces are barely tested. No measured case had a halogen, a precursor or a large ligand, or was on Mo or a silicide.", "Against 9 binding energies of H, O and small molecules on Ru, Rh and Ir, derived from measurements, the mean absolute error was 0.33 eV (29% of the mean size) in rev-vdW-DF2, 0.49 (43%) in r²SCAN+rVV10, 0.33 (29%) in optB88-vdW and 0.29 (25%) in RPBE. In rev-vdW-DF2, all of them were too strong. RPBE's error is mostly that of NH₃ and two alkanes, which it binds too weakly or not at all. In rev-vdW-DF2, 7 differences between them of over 0.2 eV (0.61 on average) were 25% off, and 100% had the right sign. So rev-vdW-DF2 missed our pass mark (0.2 eV and 25%, with differences under 50% off and 85% right in sign). Trends between faces are barely tested. No measured case had a halogen, a precursor or a large ligand, or was on Mo or a compound."], "this_network": {"fragments": 69, "steps": {"with a saddle": 94, "with no saddle on their lowest proposed path": 2, "with an estimated top": 2, "dropped, since a fragment of theirs falls apart by itself": 1}, "layers": 14}, "how_steps_are_given": "Each functional's list is the reaction energy and the barrier (electronic, in eV), and log10 of the rate constant per second at 200, 300 and 400 °C. All are for the bare face, and count from reactants that lie apart, so crowding changes them. A rate is the constant times each reactant's coverage, and a landing's is for one site at its dose's pressure. The bonds and the prefactor are rev-vdW-DF2's, and the prefactor goes with the electronic barrier at 300 °C. The lists of fastest steps rank only scissions, chosen transfers and desorption, and not additions or most other reverse steps, which may be faster.", "cycle": {"simulation": "rev-vdW-DF2's at 400 °C", "outcome": "no growth of RuAl, with solid C favoured", "route": "A closed route for one unit of film, which doesn't run at any useful rate. It's pieced together from the commonest steps in any of that simulation's cycles, with a preference for taking up a co-reactant and for ordinary by-products.", "net": {"reaction": "Al(CH3CH(CH2)CH3)3(g) + Ru(tmm)(CO)3(g) → RuAl(s) + 3 CH3C(CH2)CH3(g) + 4/3 CH3CCH(g) + 3 CO(g) + 11/6 H2(g)", "electronic energy, and free energy at 200, 300 and 400 °C with each gas at 1 bar, in eV": {"rev-vdW-DF2": [5.25, -0.64, -1.71, -2.77], "r²SCAN+rVV10": [5.69, -0.2, -1.27, -2.34], "optB88-vdW": [5.24, -0.64, -1.71, -2.78], "RPBE": [4.09, -1.8, -2.87, -3.93]}, "agreement": "The functionals agree on the sign at 300 °C, where they differ by up to 1.60 eV, or 85% of its mean size.", "by_other_methods": {"about": "Enthalpy at 298 K, partly from measurement. The gases and the solid's free atoms are in each method, in Gaussians, with rev-vdW-DF2's vibrations. The atoms condense by their elements' measured enthalpies of sublimation (CRC Handbook, 2000), and a compound forms from its elements in rev-vdW-DF2. It has no spin–orbit coupling, whose lowering of a heavy atom would put deposition further downhill. No rate or simulation uses it. Against the tabulated enthalpies of 12 reductions of gaseous halides and oxides by H₂, the mean absolute error was 0.46 eV (20% of the mean size) in ωB97M-V, 0.55 (23%) in ωB97M(2) and 0.35 (15%) in CCSD(T). So ωB97M-V missed our pass mark (0.5 eV and 15%). On the 26 reactions by which the slabs' methods were checked, the mean absolute error was 0.72 eV (21% of the mean size) in ωB97M-V, 0.85 (25%) in ωB97M(2) and 0.32 (9.4%) in CCSD(T). On the 3 that burn ligands, the mean absolute error was 1.68 eV (2.7% of the mean size) in ωB97M-V, 1.68 (2.7%) in ωB97M(2) and 0.32 (2.1%) in CCSD(T) (on the 1 that gave a value). No scored case had Rh or Ir.", "enthalpy_at_25_°C_eV": {"CCSD(T)": 3.84, "ωB97M-V": 3.54, "ωB97M(2)": 4.42}}}, "doses": [{"dose": "Ru(tmm)(CO)3", "sum": "Ru(tmm)(CO)3(g) + Al* → RuAl(s) + 4/3 CH3CCH(g) + 3 CO(g) + 1/3 H2(g)", "steps": [{"step": "Ru(tmm)(CO)3(g) → Ru(tmm)(CO)3*", "rev-vdW-DF2": [-3.09, 0.0, 3.7, 3.7, 3.6], "r²SCAN+rVV10": [-3.51, 0.0, 3.7, 3.7, 3.6], "optB88-vdW": [-2.9, 0.0, 3.7, 3.7, 3.6], "RPBE": [-0.92, 0.0, 3.7, 3.7, 3.6]}, {"step": "Ru(tmm)(CO)3* → Ru(tmm)(CO)2* + CO*", "rev-vdW-DF2": [-1.35, 0.0, 13.0, 13.1, 13.1], "r²SCAN+rVV10": [-1.64, 0.0, 13.0, 13.1, 13.1], "optB88-vdW": [-1.25, 0.0, 13.0, 13.1, 13.1], "RPBE": [-1.25, 0.0, 13.0, 13.1, 13.1], "bonds_at_the_saddle": "Ru–C 3.14 Å", "log10_prefactor": 13.1}, {"step": "Ru(tmm)(CO)2* → Ru(tmm)(CO)* + CO*", "rev-vdW-DF2": [-0.28, 0.25, 10.3, 10.8, 11.1], "r²SCAN+rVV10": [-0.11, 9.9, 10.5, 10.8], "optB88-vdW": [-0.38, 0.22, 10.6, 11.0, 11.3], "RPBE": [-0.66, 0.23, 10.5, 11.0, 11.3], "bonds_at_the_saddle": "Ru–C 2.42 Å", "log10_prefactor": 13.0}, {"step": "Ru(tmm)(CO)* → Ru(tmm)* + CO*", "rev-vdW-DF2": [-0.2, 0.25, 9.9, 10.4, 10.7], "r²SCAN+rVV10": [-0.19, 0.21, 10.4, 10.8, 11.0], "optB88-vdW": [-0.2, 0.26, 9.9, 10.3, 10.7], "RPBE": [-0.26, 0.27, 9.7, 10.2, 10.6], "bonds_at_the_saddle": "Ru–C 2.86 Å", "log10_prefactor": 12.6}, {"step": "Ru(tmm)* → Ru(CH2C(CH)CH2)* + H*", "rev-vdW-DF2": [-0.18, 0.28, 11.2, 11.6, 11.8], "r²SCAN+rVV10": [-0.26, 11.1, 11.5, 11.7], "optB88-vdW": [-0.13, 0.33, 10.6, 11.1, 11.4], "RPBE": [-0.13, 0.32, 10.7, 11.2, 11.5], "bonds_at_the_saddle": "C–H 1.62 Å", "log10_prefactor": 14.0}, {"step": "Ru(CH2C(CH)CH2)* → Ru* + CH2C(CH)CH2*", "rev-vdW-DF2": [0.56, 1.03, 1.8, 3.7, 5.1], "r²SCAN+rVV10": [0.56, 1.11, 1.0, 3.1, 4.5], "optB88-vdW": [0.56, 1.02, 1.9, 3.8, 5.2], "RPBE": [0.63, 1.09, 1.1, 3.2, 4.6], "bonds_at_the_saddle": "Ru–C 3.01 Å", "log10_prefactor": 12.8}, {"step": "CH2C(CH)CH2* → CH2C(CH)CH* + H*", "rev-vdW-DF2": [0.08, 0.59, 8.0, 8.9, 9.5], "r²SCAN+rVV10": [-0.03, 0.56, 8.3, 9.1, 9.7], "optB88-vdW": [0.16, 0.67, 7.1, 8.1, 8.9], "RPBE": [0.16, 0.67, 7.1, 8.1, 8.9], "bonds_at_the_saddle": "C–H 1.61 Å", "log10_prefactor": 14.0}, {"step": "CH2C(CH)CH* → CH2CCH* + CH*", "rev-vdW-DF2": [-0.74, 0.25, 10.7, 11.2, 11.5], "r²SCAN+rVV10": [-0.81, 0.24, 10.8, 11.2, 11.5], "optB88-vdW": [-0.73, 0.24, 10.8, 11.2, 11.5], "RPBE": [-0.78, 0.27, 10.5, 11.0, 11.3], "bonds_at_the_saddle": "C–C 2.07 Å", "log10_prefactor": 13.3}, {"step": "CO* → CO(g)", "times": "3", "rev-vdW-DF2": [2.26, 2.26, -7.7, -3.7, -0.9], "r²SCAN+rVV10": [2.42, 2.42, -9.4, -5.1, -2.1], "optB88-vdW": [2.2, 2.2, -7.1, -3.2, -0.5], "RPBE": [1.9, 1.9, -3.9, -0.5, 1.8], "log10_prefactor": 16.2}, {"step": "CH* → C* + H*", "times": "2/3", "rev-vdW-DF2": [-0.02, 0.95, 4.3, 5.9, 7.0], "r²SCAN+rVV10": [-0.11, 0.96, 4.2, 5.8, 6.9], "optB88-vdW": [0.02, 1.0, 3.8, 5.5, 6.6], "RPBE": [0.03, 1.01, 3.7, 5.4, 6.6], "bonds_at_the_saddle": "C–H 1.61 Å", "log10_prefactor": 14.3}, {"step": "CH* + C* → CHC*", "times": "1/3", "rev-vdW-DF2": [0.41, 1.58, -4.7, -1.8, 0.3], "r²SCAN+rVV10": [0.56, 1.72, -6.2, -3.0, -0.7], "optB88-vdW": [0.34, 1.54, -4.3, -1.4, 0.6], "RPBE": [0.44, 1.61, -5.0, -2.0, 0.1], "bonds_at_the_saddle": "C–C 2.04 Å", "log10_prefactor": 12.2}, {"step": "CHC* → C2* + H*", "times": "1/3", "rev-vdW-DF2": [0.3, 1.2, 2.0, 4.0, 5.5], "r²SCAN+rVV10": [0.21, 1.2, 2.0, 4.0, 5.5], "optB88-vdW": [0.31, 1.24, 1.6, 3.7, 5.2], "RPBE": [0.38, 1.21, 2.0, 4.0, 5.5], "bonds_at_the_saddle": "C–H 1.50 Å", "log10_prefactor": 14.6}, {"step": "CH2CCH* + H* → CH3CCH*", "rev-vdW-DF2": [-0.31, 0.57, 7.0, 8.1, 8.9], "r²SCAN+rVV10": [-0.26, 0.59, 6.7, 7.9, 8.7], "optB88-vdW": [-0.38, 0.58, 6.8, 8.0, 8.8], "RPBE": [-0.39, 0.55, 7.2, 8.2, 9.0], "bonds_at_the_saddle": "C–H 1.64 Å", "log10_prefactor": 13.1}, {"step": "C2* + C* → CCC*", "times": "1/3", "rev-vdW-DF2": [0.3, 1.3, -0.9, 1.5, 3.2], "r²SCAN+rVV10": [0.37, 1.39, -1.9, 0.7, 2.5], "optB88-vdW": [0.32, 1.32, -1.2, 1.3, 3.0], "RPBE": [0.2, 1.22, -0.1, 2.1, 3.7], "bonds_at_the_saddle": "C–C 1.98 Å", "log10_prefactor": 12.9}, {"step": "CCC* + H* → CHCC*", "times": "1/3", "rev-vdW-DF2": [-0.17, 0.74, 5.5, 6.9, 7.9], "r²SCAN+rVV10": [-0.06, 0.83, 4.5, 6.1, 7.2], "optB88-vdW": [-0.23, 0.75, 5.4, 6.8, 7.8], "RPBE": [-0.24, 0.74, 5.5, 6.9, 7.9], "bonds_at_the_saddle": "C–H 1.55 Å", "log10_prefactor": 13.4}, {"step": "CHCC* + H* → CH2CC*", "times": "1/3", "rev-vdW-DF2": [0.17, 0.64, 6.0, 7.3, 8.1], "r²SCAN+rVV10": [0.34, 0.75, 4.9, 6.3, 7.3], "optB88-vdW": [0.1, 0.65, 5.9, 7.2, 8.1], "RPBE": [0.06, 0.63, 6.2, 7.4, 8.3], "bonds_at_the_saddle": "C–H 1.52 Å", "log10_prefactor": 12.9}, {"step": "CH2CC* + H* → CH3CC*", "times": "1/3", "rev-vdW-DF2": [-0.13, 0.63, 6.2, 7.5, 8.3], "r²SCAN+rVV10": [-0.04, 0.66, 6.0, 7.2, 8.1], "optB88-vdW": [-0.2, 0.65, 6.0, 7.3, 8.2], "RPBE": [-0.21, 0.61, 6.5, 7.7, 8.5], "bonds_at_the_saddle": "C–H 1.61 Å", "log10_prefactor": 13.0}, {"step": "CH3CC* + H* → CH3CCH*", "times": "1/3", "rev-vdW-DF2": [-0.25, 0.81, 5.9, 7.4, 8.5], "r²SCAN+rVV10": [-0.18, 0.96, 4.3, 6.1, 7.4], "optB88-vdW": [-0.28, 0.82, 5.8, 7.3, 8.4], "RPBE": [-0.3, 0.61, 8.1, 9.2, 10.0], "bonds_at_the_saddle": "C–H 1.48 Å", "log10_prefactor": 14.5}, {"step": "CH3CCH* → CH3CCH(g)", "times": "4/3", "rev-vdW-DF2": [3.05, 3.05, -14.2, -8.7, -4.8], "r²SCAN+rVV10": [3.35, 3.35, -17.5, -11.4, -7.1], "optB88-vdW": [2.9, 2.9, -12.7, -7.4, -3.7], "RPBE": [2.11, 2.11, -4.2, -0.4, 2.2], "log10_prefactor": 18.1}, {"step": "2 H* → H2*", "times": "1/3", "rev-vdW-DF2": [0.52, 0.54, 7.8, 8.9, 9.7], "r²SCAN+rVV10": [0.66, 0.67, 6.3, 7.7, 8.7], "optB88-vdW": [0.5, 0.53, 8.0, 9.1, 9.9], "RPBE": [0.49, 0.51, 8.1, 9.2, 10.0], "bonds_at_the_saddle": "H–H 1.18 Å", "log10_prefactor": 13.7}, {"step": "H2* → H2(g)", "times": "1/3", "rev-vdW-DF2": [0.78, 0.78, 6.4, 7.8, 8.7], "r²SCAN+rVV10": [0.94, 0.94, 4.7, 6.4, 7.5], "optB88-vdW": [0.69, 0.69, 7.4, 8.6, 9.4], "RPBE": [0.56, 0.56, 8.7, 9.7, 10.4], "log10_prefactor": 14.7}, {"step": "Ru* → Ru(s)", "reaction_energy_eV": {"rev-vdW-DF2": -1.53, "r²SCAN+rVV10": -1.58, "optB88-vdW": -1.46, "RPBE": -1.42}}, {"step": "Ru(s) + Al* → RuAl(s)", "reaction_energy_eV": {"rev-vdW-DF2": -0.38, "r²SCAN+rVV10": -0.54, "optB88-vdW": -0.37, "RPBE": -0.63}}]}, {"dose": "Al(CH3CH(CH2)CH3)3", "sum": "Al(CH3CH(CH2)CH3)3(g) → Al* + 3 CH3C(CH2)CH3(g) + 3/2 H2(g)", "steps": [{"step": "Al(CH3CH(CH2)CH3)3(g) → Al(CH3CH(CH2)CH3)3*", "rev-vdW-DF2": [-2.67, 0.0, 4.8, 4.7, 4.7], "r²SCAN+rVV10": [-3.06, 0.0, 4.8, 4.7, 4.7], "optB88-vdW": [-2.66, 0.0, 4.8, 4.7, 4.7], "RPBE": [-0.14, 0.0, -0.3, -0.6, -0.8]}, {"step": "Al(CH3CH(CH2)CH3)3* → Al(CH3CH(CH2)CH3)2* + CH3CH(CH2)CH3*", "rev-vdW-DF2": [-0.38, 0.17, 12.3, 12.6, 12.8], "r²SCAN+rVV10": [-0.48, 0.23, 11.7, 12.1, 12.3], "optB88-vdW": [-0.22, 0.18, 12.2, 12.5, 12.7], "RPBE": [-0.51, 0.1, 13.0, 13.1, 13.1], "bonds_at_the_saddle": "Al–C 3.21 Å", "log10_prefactor": 14.0}, {"step": "Al(CH3CH(CH2)CH3)2* → Al(CH3CH(CH2)CH3)* + CH3CH(CH2)CH3*", "rev-vdW-DF2": [-0.33, 0.16, 10.6, 10.9, 11.1], "r²SCAN+rVV10": [-0.42, 0.17, 10.4, 10.7, 11.0], "optB88-vdW": [-0.2, 0.14, 10.7, 11.0, 11.2], "RPBE": [-0.42, 0.14, 10.7, 11.0, 11.2], "bonds_at_the_saddle": "Al–C 2.50 Å", "log10_prefactor": 12.3}, {"step": "Al(CH3CH(CH2)CH3)* → Al* + CH3CH(CH2)CH3*", "rev-vdW-DF2": [0.07, 0.85, 3.9, 5.4, 6.4], "r²SCAN+rVV10": [0.02, 0.93, 3.0, 4.6, 5.8], "optB88-vdW": [0.25, 0.93, 3.0, 4.6, 5.8], "RPBE": [0.7, 1.26, -0.5, 1.7, 3.3], "bonds_at_the_saddle": "Al–C 2.51 Å", "log10_prefactor": 12.8}, {"step": "CH3CH(CH2)CH3* → CH3C(CH2)CH3* + H*", "times": "3", "rev-vdW-DF2": [-0.44, 0.09, 13.0, 13.0, 13.1], "r²SCAN+rVV10": [-0.46, 0.09, 12.9, 13.0, 13.0], "optB88-vdW": [-0.42, 0.11, 12.7, 12.8, 12.9], "RPBE": [-0.34, 0.13, 12.5, 12.6, 12.7], "bonds_at_the_saddle": "C–H 1.53 Å", "log10_prefactor": 13.8}, {"step": "CH3C(CH2)CH3* → CH3C(CH2)CH3(g)", "times": "3", "rev-vdW-DF2": [1.28, 1.28, 4.2, 6.5, 8.1], "r²SCAN+rVV10": [1.46, 1.46, 2.3, 4.9, 6.8], "optB88-vdW": [1.2, 1.2, 5.0, 7.2, 8.7], "RPBE": [0.19, 0.19, 13.0, 13.1, 13.1], "log10_prefactor": 17.8}, {"step": "2 H* → H2*", "times": "3/2", "values": "as above"}, {"step": "H2* → H2(g)", "times": "3/2", "values": "as above"}]}]}, "competing_reactions": {"fastest_steps_of_each_reactant_and_ligand": {"Ru(tmm)(CO)3*": [{"step": "Ru(tmm)(CO)3* → Ru(tmm)(CO)2* + CO*", "values": "as above"}, {"step": "Ru(tmm)(CO)3* → Ru(CO)3* + tmm*", "note": "Its top is the highest of several saddles.", "rev-vdW-DF2": [-1.09, 0.22, 11.1, 11.4, 11.6], "r²SCAN+rVV10": [-1.37, 0.12, 12.3, 12.3, 12.4], "optB88-vdW": [-0.96, 0.28, 10.6, 10.9, 11.2], "RPBE": [-0.86, 0.34, 9.8, 10.3, 10.7], "bonds_at_the_saddle": "Ru–C 2.21 Å", "log10_prefactor": 13.4}, {"step": "Ru(tmm)(CO)3* → Ru(CH2C(CH)CH2)(CO)3* + H*", "rev-vdW-DF2": [-1.48, 10.9, 11.3, 11.5], "r²SCAN+rVV10": [-1.9, 0.23, 11.6, 11.8, 12.0], "optB88-vdW": [-1.26, 0.4, 9.8, 10.3, 10.7], "RPBE": [-0.95, 0.43, 9.4, 10.0, 10.4], "bonds_at_the_saddle": "C–H 1.58 Å", "log10_prefactor": 13.8}, {"step": "Ru(tmm)(CO)3* → Ru(tmm)(CO)3(g)", "rev-vdW-DF2": [3.09, 3.09, -13.8, -8.1, -4.1], "r²SCAN+rVV10": [3.51, 3.51, -18.2, -11.7, -7.2], "optB88-vdW": [2.9, 2.9, -11.7, -6.3, -2.6], "RPBE": [0.92, 0.92, 9.4, 11.1, 12.2], "log10_prefactor": 19.2}], "Al(CH3CH(CH2)CH3)3*": [{"step": "Al(CH3CH(CH2)CH3)3* → Al(CH3CH(CH2)CH3)2* + CH3CH(CH2)CH3*", "values": "as above"}, {"step": "Al(CH3CH(CH2)CH3)3* → Al(CH3CH(CH2)CH3)3(g)", "rev-vdW-DF2": [2.67, 2.67, -8.9, -3.8, -0.3], "r²SCAN+rVV10": [3.06, 3.06, -13.0, -7.2, -3.2], "optB88-vdW": [2.66, 2.66, -8.8, -3.8, -0.3], "RPBE": [0.14, 0.14, 13.0, 13.1, 13.1], "log10_prefactor": 19.6}], "tmm*": [{"step": "tmm* → CH2C(CH)CH2* + H*", "rev-vdW-DF2": [0.0, 0.51, 9.1, 9.7, 10.2], "r²SCAN+rVV10": [-0.18, 0.42, 10.1, 10.6, 10.9], "optB88-vdW": [0.09, 0.61, 8.0, 8.9, 9.5], "RPBE": [0.11, 0.62, 7.9, 8.8, 9.4], "bonds_at_the_saddle": "C–H 1.59 Å", "log10_prefactor": 14.2}], "CO*": [{"step": "CO* → C* + O*", "rev-vdW-DF2": [-0.01, 1.72, -5.9, -2.8, -0.6], "r²SCAN+rVV10": [-0.24, 1.76, -6.2, -3.1, -0.8], "optB88-vdW": [0.01, 1.74, -6.1, -3.0, -0.8], "RPBE": [0.45, 2.13, -10.2, -6.3, -3.6], "bonds_at_the_saddle": "C–O 1.71 Å", "log10_prefactor": 12.4}, {"step": "CO* → CO(g)", "values": "as above"}], "CH3CH(CH2)CH3*": [{"step": "CH3CH(CH2)CH3* → CH3C(CH2)CH3* + H*", "values": "as above"}]}, "the_precursor_alone": {"about": "One dose and purge of the precursor on the clean face at 400 °C, in rev-vdW-DF2's simulation.", "gases_given_off_less_taken_up_per_nm2": {"CO(g)": 12, "H2(g)": 12, "Ru(tmm)(CO)3(g)": -4.0}, "left_on_each_nm2": {"CCC*": 5.3, "Al*": 0.15}, "one_of_its_routes": "Ru(tmm)(CO)3(g) → Ru(s) + 4/3 CCC* + 3 CO(g) + 3 H2(g)", "steps": [{"step": "Ru(tmm)(CO)3(g) → Ru(tmm)(CO)3*", "values": "as above"}, {"step": "Ru(tmm)(CO)3* → Ru(tmm)(CO)2* + CO*", "values": "as above"}, {"step": "Ru(tmm)(CO)2* → Ru(tmm)(CO)* + CO*", "values": "as above"}, {"step": "Ru(tmm)(CO)* → Ru(tmm)* + CO*", "values": "as above"}, {"step": "Ru(tmm)* → Ru(CH2C(CH)CH2)* + H*", "values": "as above"}, {"step": "Ru(CH2C(CH)CH2)* → Ru* + CH2C(CH)CH2*", "values": "as above"}, {"step": "CH2C(CH)CH2* → CH2C(C)CH2* + H*", "rev-vdW-DF2": [-0.03, 0.58, 7.7, 8.6, 9.3], "r²SCAN+rVV10": [-0.12, 0.63, 7.2, 8.2, 9.0], "optB88-vdW": [0.02, 0.63, 7.2, 8.2, 9.0], "RPBE": [0.0, 0.66, 6.8, 7.9, 8.7], "bonds_at_the_saddle": "C–H 1.61 Å", "log10_prefactor": 13.8}, {"step": "CH2C(C)CH2* → CH2C(C)CH* + H*", "rev-vdW-DF2": [-0.04, 0.67, 7.3, 8.3, 9.0], "r²SCAN+rVV10": [-0.18, 0.65, 7.5, 8.4, 9.1], "optB88-vdW": [0.03, 0.74, 6.4, 7.6, 8.4], "RPBE": [0.02, 0.75, 6.4, 7.5, 8.4], "bonds_at_the_saddle": "C–H 1.60 Å", "log10_prefactor": 14.1}, {"step": "CH2C(C)CH* → CH2CC* + CH*", "rev-vdW-DF2": [-0.52, 0.44, 9.0, 9.8, 10.3], "r²SCAN+rVV10": [-0.57, 0.44, 9.1, 9.8, 10.4], "optB88-vdW": [-0.52, 0.44, 9.0, 9.8, 10.3], "RPBE": [-0.52, 0.48, 8.6, 9.5, 10.1], "bonds_at_the_saddle": "C–C 2.02 Å", "log10_prefactor": 13.7}, {"step": "CH2CC* → CHCC* + H*", "rev-vdW-DF2": [-0.17, 0.47, 9.0, 9.7, 10.1], "r²SCAN+rVV10": [-0.34, 0.41, 9.6, 10.2, 10.6], "optB88-vdW": [-0.1, 0.55, 8.1, 8.9, 9.5], "RPBE": [-0.06, 0.56, 8.0, 8.9, 9.4], "bonds_at_the_saddle": "C–H 1.52 Å", "log10_prefactor": 13.8}, {"step": "CHCC* → CCC* + H*", "rev-vdW-DF2": [0.17, 0.91, 4.9, 6.4, 7.4], "r²SCAN+rVV10": [0.06, 0.89, 5.1, 6.6, 7.6], "optB88-vdW": [0.23, 0.98, 4.1, 5.7, 6.9], "RPBE": [0.24, 0.98, 4.1, 5.8, 6.9], "bonds_at_the_saddle": "C–H 1.55 Å", "log10_prefactor": 14.4}, {"step": "CO* → CO(g)", "times": "3", "values": "as above"}, {"step": "CH* → C* + H*", "times": "1/3", "values": "as above"}, {"step": "2 CH* → C2H2*", "times": "1/3", "rev-vdW-DF2": [0.08, 1.38, -2.6, 0.0, 1.8], "r²SCAN+rVV10": [0.22, 1.51, -4.0, -1.2, 0.8], "optB88-vdW": [0.03, 1.34, -2.1, 0.4, 2.2], "RPBE": [0.1, 1.41, -2.9, -0.3, 1.6], "bonds_at_the_saddle": "C–C 2.08 Å", "log10_prefactor": 12.1}, {"step": "C2H2* → CHC* + H*", "times": "1/3", "rev-vdW-DF2": [0.31, 1.27, 2.0, 4.1, 5.7], "r²SCAN+rVV10": [0.24, 1.32, 1.4, 3.6, 5.2], "optB88-vdW": [0.33, 1.31, 1.5, 3.7, 5.3], "RPBE": [0.37, 1.26, 2.1, 4.2, 5.7], "bonds_at_the_saddle": "C–H 1.53 Å", "log10_prefactor": 15.3}, {"step": "CHC* → C2* + H*", "times": "1/3", "values": "as above"}, {"step": "C2* + C* → CCC*", "times": "1/3", "values": "as above"}, {"step": "2 H* → H2*, with no saddle by assumption", "times": "3", "note": "Many starts of H2* fell apart as they relaxed on the learned potential PET-MAD, so the simulation lets it split and rejoin with no saddle, beside any path that has one. DFT didn't test that.", "reaction_energy_eV": {"rev-vdW-DF2": 0.52, "r²SCAN+rVV10": 0.66, "optB88-vdW": 0.5, "RPBE": 0.49}}, {"step": "H2* → H2(g)", "times": "3", "values": "as above"}, {"step": "Ru* → Ru(s)", "values": "as above"}]}, "by_thermodynamics": {"about": "Each reactant's most favourable overall reaction by itself or with the film, whatever its rate, among the calculated solids and this network's gases, by rev-vdW-DF2's free energy at 300 °C.", "Ru(tmm)(CO)3": {"reaction": "2 RuAl(s) + Ru(tmm)(CO)3(g) → Al2O3(s) + 3 Ru(s) + 11/2 C(s) + 3/2 CH4(g)", "electronic energy, and free energy at 200, 300 and 400 °C with each gas at 1 bar, in eV": {"rev-vdW-DF2": [-11.11, -10.55, -10.43, -10.3], "r²SCAN+rVV10": [-11.76, -11.2, -11.08, -10.95], "optB88-vdW": [-11.56, -11.0, -10.88, -10.75], "RPBE": [-7.97, -7.41, -7.29, -7.16]}, "agreement": "The functionals agree on the sign at 300 °C, where they differ by up to 3.79 eV, or 38% of its mean size."}, "Al(CH3CH(CH2)CH3)3": {"reaction": "2 RuAl(s) + Al(CH3CH(CH2)CH3)3(g) → Ru2Al3(s) + 21/4 C(s) + 27/4 CH4(g)", "electronic energy, and free energy at 200, 300 and 400 °C with each gas at 1 bar, in eV": {"rev-vdW-DF2": [-3.47, -7.3, -8.0, -8.69], "r²SCAN+rVV10": [-3.66, -7.48, -8.19, -8.87], "optB88-vdW": [-3.37, -7.19, -7.9, -8.58], "RPBE": [-3.77, -7.59, -8.3, -8.98]}, "agreement": "The functionals agree on the sign at 300 °C, where they differ by up to 0.40 eV, or 5% of its mean size."}}, "decomposition_in_the_gas": {"method": "Single points in Gaussian bases in our DFT code, on PBE0-D3(BJ) structures, for the single steps that a search with the learned potential OrbMol-v2 found likeliest. Saddles have transition-state theory's rates, and bonds that break without one a ceiling, from rejoining at every collision. The rates are for 10 Pa of the vapour in 100 Pa of N2, and are forward ones alone, so less is lost where the products rejoin. Surfaces, chains and routes of several steps aren't counted, and can be far faster. Against 5 measured rates of silanes' and aluminium alkyls' eliminations at high pressure, the rates were off by a mean factor of 18.1 in ωB97M-V, 19.8 in PBE0-D3(BJ) and 86.0 in r²SCAN-D4. As free-energy barriers, in ωB97M-V, 8 differences between them of over 0.2 eV (0.68 on average) were 29% off, and 100% had the right sign. So ωB97M-V missed our pass mark (tenfold, with differences under 50% off and 85% right in sign). No transition metal's rate was checked, nor the slowing at low pressure. These rates aren't in the simulation.", "Ru(tmm)(CO)3": {"fastest_at_400_°C": "Ru(tmm)(CO)3 → Ru(tmm)(CO)2 + CO", "log10 of a ceiling on the calculated channels' forward rate per second at 200, 300 and 400 °C": {"ωB97M-V": [-0.9, 2.5, 4.6], "PBE0-D3(BJ)": [-3.2, 0.6, 3.2], "r²SCAN-D4": [-3.7, 0.2, 2.9], "ωB97M(2)": [-2.6, 1.1, 3.6], "CCSD(T)": [-1.5, 2.0, 4.3]}}, "Al(CH3CH(CH2)CH3)3": {"fastest_at_400_°C": "Al(CH3CH(CH2)CH3)3 → AlH(CH3CH(CH2)CH3)2 + CH3C(CH2)CH3", "doubts": ["Some of these results are doubtful; see the notes after them."], "log10 of the calculated channels' forward rate per second at 200, 300 and 400 °C": {"ωB97M-V": [1.4, 3.6, 5.1], "PBE0-D3(BJ)": [2.2, 4.3, 5.7], "r²SCAN-D4": [3.6, 5.4, 6.4], "ωB97M(2)": [1.1, 3.3, 4.9], "CCSD(T)": [1.1, 3.3, 4.9]}, "notes_on_the_results": {"doubts": ["This molecule is one of the check's. At 140 °C and high pressure, ωB97M-V's rate for single molecules is 280 times too fast."]}}}}, "simulated_growth": {"about": "Simulated every 25 °C. Growth is the metal's atoms a nm² in the last cycle, and counts from 0.15. It's unlimited, as in chemical vapour deposition, if it's over 30 or if a dose of the precursor by itself still deposits over a quarter as much after 200 to 1,900 s of it, on the shared steps, which lack any traps or routes that this cycle's add. That deposit may then still be changing, by tenfold or more. What one reactant deposits otherwise is named at about that share, and etching is a net loss of the metal. Such rates assume an endless supply of gas. Self-limited growth needn't be saturated, since the cycle may clear the residues that stop a reactant by itself. A window is where growth is self-limited, the metal's share of the deposit is within 9 at.% of the film's, the precursor doesn't go on depositing with its residues, and no foreign solid is named. One is named only if it's favoured at the end of every dose (in unlimited growth, of the precursor's), among the elements and the incomplete set of compounds, nearly all binary, that were calculated. The face also has to hold over one atom a nm² of each of its foreign elements, even if only in whole ligands, so a solid may be favoured within a window too. Of several, the one that gains most for each of its atoms is named, though another may be more stable. All four functionals put every checked deposition from a halide, a carbonyl or RuO4 too far uphill, by about half of its enthalpy's mean size, so a lack of growth, or etching, may be false even where they agree.", "doubt": "The precursor's carbon has no sink in the model's main runs, so any that stays shuts the face, and limits the growth by assumption. A lack of deposition by the precursor alone, or a window's upper end, is therefore no sign that it's stable. In the other limit, if its carbon can also become graphite with no barrier, which may be too easy, the precursor alone first goes on depositing at 150 °C in rev-vdW-DF2. Only bare C atoms and chains become graphite, so any other fragments can jam the face, and delay that by over 100 K.", "rev-vdW-DF2": {"outcomes": {"50 to 400 °C": "no growth of RuAl, with solid C favoured", "425 to 550 °C": "no growth of RuAl, with solid C favoured; the co-reactant by itself, from the clean face, goes on depositing its own metal", "575 to 650 °C": "the cycles deposit an excess of the co-reactant's metal, with solid C favoured; the co-reactant by itself, from the clean face, goes on depositing its own metal"}, "°C": [100, 150, 200, 250, 300, 350, 400], "Ru in a cycle": [0.012, 0, 0, 0, 0, 0, 0], "Al in a cycle": [0.022, 0, 0, 0.013, 0.012, 0, 0], "Ru from the precursor alone, with no sink for its carbon": [0.011, 0, 0, 0, 0, 0, 0], "Ru from the precursor alone, if its residues can form solids, and its carbon graphite, with no barrier": [0.015, 0.33, 9.9, 170, 1400, 7600, 36000], "atoms from Al(CH3CH(CH2)CH3)3 alone, in one dose after a long exposure of the clean face": [0, 0.027, 0.029, 0.012, 0.015, 0.021, 0.079], "still_changing_in_the_last_cycle": "100, 275 and 325 °C", "C left in broken ligands by its first dose": [6.3, 6.4, 16, 16, 16, 16, 16], "at_400_°C_where_the_cycles_give_no_growth": {"left_on_each_nm2": {"Al*": 10, "CCC*": 5.3, "Al(CH3CH(CH2)CH3)*": 3.1}, "most_limiting_step": "C2H2* → C2H2(g), in the dose and purge of Al(CH3CH(CH2)CH3)3. Its barrier on the bare face is 3.19 eV. Made ten times faster both ways, it raises the growth a few cycles later from 0.00014 to 0.00052, the most of 26 tried that pile up no residue. Over the last 20 of 200 more cycles the mean growth is 0.00014 with that haste, and 5.4e-05 without."}}, "r²SCAN+rVV10": {"outcomes": {"50 to 450 °C": "no growth of RuAl, with solid C favoured", "475 to 600 °C": "no growth of RuAl, with solid C favoured; the co-reactant by itself, from the clean face, goes on depositing its own metal", "625 to 650 °C": "the cycles deposit an excess of the co-reactant's metal, with solid C favoured; the co-reactant by itself, from the clean face, goes on depositing its own metal"}, "°C": [100, 150, 200, 250, 300, 350, 400], "Ru in a cycle": [0, 0, 0, 0, 0, 0, 0], "Al in a cycle": [0, 0, 0, 0, 0.025, 0.0053, 0.013], "Ru from the precursor alone, with no sink for its carbon": [0, 0.015, 0, 0, 0, 0, 0], "Ru from the precursor alone, if its residues can form solids, and its carbon graphite, with no barrier": [0.018, 0.19, 2.1, 41, 550, 4300, 19000], "atoms from Al(CH3CH(CH2)CH3)3 alone, in one dose after a long exposure of the clean face": [0.0094, 0.053, 0.026, 0.017, 0.019, 0.024, 0.028], "still_changing_in_the_last_cycle": "50, 125, 300 to 325 and 450 °C", "C left in broken ligands by its first dose": [6.8, 6.5, 9.1, 16, 16, 16, 16], "at_400_°C_where_the_cycles_give_no_growth": {"left_on_each_nm2": {"Al*": 7.9, "CCC*": 5.3, "Al(CH3CH(CH2)CH3)*": 3.1}, "most_limiting_step": "C2H2* → C2H2(g), in the dose and purge of Al(CH3CH(CH2)CH3)3. Its barrier on the bare face is 3.51 eV. Made ten times faster both ways, it raises the growth a few cycles later from 5.4e-05 to 0.00017, the most of 2 tried that pile up no residue. Over the last 20 of 200 more cycles the mean growth is 8.5e-05 with that haste, and 1.9e-05 without."}}, "optB88-vdW": {"outcomes": {"50 to 375 °C": "no growth of RuAl, with solid C favoured", "400 to 525 °C": "no growth of RuAl, with solid C favoured; the co-reactant by itself, from the clean face, goes on depositing its own metal", "550 to 650 °C": "the cycles deposit an excess of the co-reactant's metal, with solid C favoured; the co-reactant by itself, from the clean face, goes on depositing its own metal"}, "°C": [100, 150, 200, 250, 300, 350, 400], "Ru in a cycle": [0.011, 0, 0, 0, 0, 0, 0], "Al in a cycle": [0.021, 0, 0.007, 0.0073, 0, 0, 0.0084], "Ru from the precursor alone, with no sink for its carbon": [0, 0, 0, 0, 0, 0, 0], "Ru from the precursor alone, if its residues can form solids, and its carbon graphite, with no barrier": [0.0054, 0.37, 11, 150, 1400, 10000, 40000], "atoms from Al(CH3CH(CH2)CH3)3 alone, in one dose after a long exposure of the clean face": [0, 0, 0.041, 0.028, 0.015, 0.029, 0.23], "still_changing_in_the_last_cycle": "400 and 450 °C", "C left in broken ligands by its first dose": [5.4, 6.8, 16, 16, 16, 16, 16], "at_400_°C_where_the_cycles_give_no_growth": {"left_on_each_nm2": {"Al*": 12, "CCC*": 5.3, "Al(CH3CH(CH2)CH3)*": 3.1}, "most_limiting_step": "CHC* + H* → C2H2*, in the dose and purge of Al(CH3CH(CH2)CH3)3. Its barrier on the bare face is 0.98 eV. Made ten times faster both ways, it raises the growth a few cycles later from 0.00015 to 0.00033, the most of 26 tried that pile up no residue. Over the last 20 of 200 more cycles the mean growth is 0.00021 with that haste, and 9.1e-05 without."}}, "RPBE": {"outcomes": {"50 to 600 °C": "no growth of RuAl, with solid C favoured", "625 to 650 °C": "no growth of RuAl, with solid C favoured; the co-reactant by itself, from the clean face, goes on depositing its own metal"}, "°C": [100, 150, 200, 250, 300, 350, 400], "Ru in a cycle": [0, 0, 0, 0, 0.0064, 0.0077, 0], "Al in a cycle": [0, 0, 0, 0, 0, 0, 0], "Ru from the precursor alone, with no sink for its carbon": [0.017, 0, 0, 0, 0.0062, 0.0097, 0], "Ru from the precursor alone, if its residues can form solids, and its carbon graphite, with no barrier": [0.021, 0.26, 1.2, 7.1, 44, 220, 910], "C left in broken ligands by its first dose": [5.1, 5.4, 6.4, 8.5, 6.3, 4.8, 4.5], "at_400_°C_where_the_cycles_give_no_growth": {"left_on_each_nm2": {"CCC*": 5.0, "C*": 0.19}, "most_limiting_step": "The face is still slowly filling with C, of which the doses remove less than they bring."}}, "rev-vdW-DF2, if every adsorbate crowds every other": {"50 to 650 °C": "no growth of RuAl, with solid C favoured"}}, "one_simulated_cycle": {"about": "Cycle 100 of rev-vdW-DF2's simulation at 400 °C, on each nm². Only the largest amounts are given.", "doses": [{"dose": "Ru(tmm)(CO)3", "gases_given_off_less_taken_up": {}, "left_after_its_purge": {"Al*": 10, "CCC*": 5.3, "Al(CH3CH(CH2)CH3)*": 3.1}, "change_in_solids": {}}, {"dose": "Al(CH3CH(CH2)CH3)3", "gases_given_off_less_taken_up": {"CH3C(CH2)CH3(g)": 0.047, "H2(g)": 0.021, "Al(CH3CH(CH2)CH3)3(g)": -0.017}, "left_after_its_purge": {"Al*": 10, "CCC*": 5.3, "Al(CH3CH(CH2)CH3)*": 3.1}, "change_in_solids": {}}], "atoms_still_piling_up_in_each_cycle": {"Al": 0.017}}, "simulated_window_up_to_400_°C": {"rev-vdW-DF2": "none", "r²SCAN+rVV10": "none", "optB88-vdW": "none", "RPBE": "none", "agreement": "No functional has one.", "rev-vdW-DF2, if every adsorbate crowds every other": "none"}}